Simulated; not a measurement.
{"formula": "Mg3CdTe4", "space_group": "P-43m", "property": "a dopant's or impurity's charge states, levels and formation energy", "of": {"defect": "interstitial Cl"}, "series": ["Guests between the atoms in Mg3CdTe4 (P-43m)", "Cl between the atoms in different crystals"], "results": {"r²SCAN+rVV10": {"method": {"name": "r²SCAN+rVV10 supercell at one k-point, searched from several starting structures in PBEsol, corrected for its size, and set against HSE06's band edges, with the energies of the states that are stable or nearly so from a larger supercell of 96 atoms", "program": "VASP 6.6.1 for the supercells and the alignment of the band edges, and our DFT code for the host's permittivities, gap in HSE06 and competing phases, with our own scripts for the search, the relaxations and the size correction", "known_error": "As it's run here, against 10 measured levels of interstitials (all in Si or Ge), this method was 0.08 eV off on average, or 7% of the gap (18% at worst), where guessing mid-gap is 27% off. Any that it didn't find in the gap (2) count as at its edge. That passed our mark. The tests of the method as it's run here weren't blind: the calculation, and our rules for which values count, were refined after results on those cases had been seen, though nothing was fitted to them. Formation energies were checked only for 8 interstitial 3d metals in Si, and were 0.43 eV (16%) from measured ones on average, and mostly too low.", "formation_energies": "They are VASP's, all lowered by 0.02 eV, which is our DFT code's difference from it on single points at a charge of −1, each with its own elements. That is because VASP's PAW files here are lighter."}, "values": {"host_band_gap_in_HSE06_eV": 2.75, "stable_charges": [1, -1], "further_charges_may_be_stable": true, "transition_levels": [{"charges": "+1/-1", "above_valence_band_eV": 0.88, "below_conduction_band_eV": 1.88}], "formation_energy_with_fermi_level_at_valence_band_top_eV": {"-1": 2.85}, "formation_energy_with_fermi_level_in_mid_gap_eV": 1.48, "growth_for_these_energies": {"favours_the_defect": "most", "chemical_potentials_from_elements_at_0_K_eV": {"Cl": -2.36}, "in_equilibrium_with": ["solid MgTe₂ from the Materials Project", "solid MgTe from the Materials Project", "solid MgCl₂ from the Materials Project"]}}, "bader_charges": {"method": "Bader's partition of r²SCAN+rVV10's density in our DFT code, on VASP's structures and spins, in units of e. They are usually much smaller than formal charges.", "by_the_cell's_charge": {"+1": {"guest": -0.91, "nearest_neighbours": [{"element": "Mg", "count": 3, "mean_charge": 1.63, "in_the_perfect_crystal": 1.6}, {"element": "Te", "count": 1, "mean_charge": -0.47, "in_the_perfect_crystal": -1.36}]}, "−1": {"guest": -0.96, "nearest_neighbours": [{"element": "Mg", "count": 3, "mean_charge": 1.63, "in_the_perfect_crystal": 1.6}, {"element": "Cd", "count": 1, "mean_charge": 0.66, "in_the_perfect_crystal": 0.62}]}}}, "second_code": {"method": "Our DFT code repeated the stable states in r²SCAN+rVV10 as single points on VASP's structures and spins, with its own PAW files and its own energies of the elements. It then searched each for a lower electronic state, with the spin free and the atoms held. The structures, the band edges, any change in a larger supercell and any hydrogen-like estimate are taken from the first calculation, so those aren't checked.", "levels_above_valence_band": {"(+1/−1)": {"VASP_eV": 0.88, "dft_eV": 0.9, "difference_as_percent_of_the_gap": 0.7}}, "formation_energy_from_the_elements_in_mid_gap": {"VASP_eV": -0.86, "dft_eV": -0.88, "difference_as_percent": -2.4}, "search_by_charge": {"+1": "It found no state more than 0.05 eV lower.", "−1": "It found no state more than 0.05 eV lower."}}, "g0w0": {"method": "Our DFT code ran G₀W₀ from r²SCAN, without spin–orbit coupling, on the host's own cell, with a k-mesh of 3×3×3, and on the defect's closed shells, with the supercell's 48 sites and one k-point. A closed shell's quasiparticle gives the level with the atoms held, and our own code corrects that for the cell's size, taking its charge as a point. VASP's energy of the relaxation that follows is added where an electron leaves, and subtracted where one arrives. A level that takes several electrons at once is the mean of its steps. These levels weren't converged in the cell's size or checked against measurements, and a d or f level can depend strongly on the functional from which G₀W₀ starts.", "host's_gap_eV": 3.29, "levels": {"(+1/−1)": {"r²SCAN+rVV10's_level_as_percent_of_HSE06's_gap": 32, "G₀W₀'s_level_above_its_valence_band_eV": 1.07, "as_percent_of_its_gap": 32, "steps": [{"from_charge": 1, "to_charge": 0, "G₀W₀'s_level_with_the_atoms_held_eV": 2.95, "r²SCAN+rVV10's_relaxation_energy_eV": 1.0, "change_in_a_larger_supercell_eV": -0.02}, {"from_charge": -1, "to_charge": 0, "G₀W₀'s_level_with_the_atoms_held_eV": 0.24, "r²SCAN+rVV10's_relaxation_energy_eV": -0.01, "change_in_a_larger_supercell_eV": -0.02}]}}}}, "HSE06": {"method": {"name": "HSE06 supercell at one k-point, with the atoms relaxed from where r²SCAN+rVV10 left them after a search in PBEsol, and corrected for its size, with r²SCAN+rVV10's changes of energy in a larger supercell of 96 atoms", "program": "Our DFT code, after the semilocal runs in VASP 6.6.1, with our own scripts for the search, the relaxations and the size correction", "known_error": "As it's run here, against 9 measured levels of interstitials (all in Si or Ge), this method was 0.13 eV off on average, or 12% of the gap (28% at worst), where guessing mid-gap is 26% off. Any that it didn't find in the gap (2) count as at its edge. That missed our pass mark, since it lacked over a fifth of the levels. It gave no value for 1 more. The tests of the method as it's run here weren't blind: the calculation, and our rules for which values count, were refined after results on those cases had been seen, though nothing was fitted to them."}, "values": {"host_band_gap_eV": 2.75, "stable_charges": [1, -1], "further_charges_may_be_stable": true, "transition_levels": [{"charges": "+1/-1", "above_valence_band_eV": 0.93, "below_conduction_band_eV": 1.83}]}}, "DD-RSH-CAM": {"method": {"name": "DD-RSH-CAM supercell at one k-point, with the atoms relaxed from where r²SCAN+rVV10 left them after a search in PBEsol, and corrected for its size, with r²SCAN+rVV10's changes of energy in a larger supercell of 96 atoms", "program": "Our DFT code, after the semilocal runs in VASP 6.6.1, with our own scripts for the search, the relaxations and the size correction", "known_error": "As it's run here, against 9 measured levels of interstitials (all in Si or Ge), this method was 0.23 eV off on average, or 20% of the gap (54% at worst), and mostly too high, where guessing mid-gap is 26% off. Any that it didn't find in the gap (2) count as at its edge. That missed our pass mark, since it lacked over a fifth of the levels. It gave no value for 1 more. The tests of the method as it's run here weren't blind: the calculation, and our rules for which values count, were refined after results on those cases had been seen, though nothing was fitted to them."}, "values": {"host_band_gap_eV": 3.36, "stable_charges": [2, 1, -1], "further_charges_may_be_stable": true, "transition_levels": [{"charges": "+2/+1", "above_valence_band_eV": 0.1, "below_conduction_band_eV": 3.25}, {"charges": "+1/-1", "above_valence_band_eV": 1.18, "below_conduction_band_eV": 2.17}]}}}, "formation_energy_from_the_elements_in_mid_gap": {"about": "The guest comes from its element at 0 K, and any atom that it replaces returns to its own, so no compound limits their chemical potentials. The Fermi level is in the middle of HSE06's gap, and each method has its own lowest charge there. The elements have r²SCAN's structures and magnetic orders in each method, but for weak moments and moves worth under 0.05 eV, and any change that r²SCAN found in a larger supercell is added in each. Unless it's noted otherwise, the r²SCAN and rev-vdW-DF2 values are VASP's, shifted by our DFT code's difference from it on single points in r²SCAN. The HSE06 value comes from the same code and supercells as its levels, with no dispersion forces. The rev-vdW-DF2 value comes from single points in VASP on r²SCAN's structures and spins, at each charge within 0.5 eV of the lowest in r²SCAN. HSE06's and rev-vdW-DF2's formation energies haven't been checked against measurements.", "r²SCAN+rVV10": {"program": "VASP, shifted towards our DFT code", "charge": -1, "energy_eV": -0.88}, "HSE06": {"program": "our DFT code", "charge": -1, "energy_eV": -0.5, "by_charge_with_fermi_level_at_valence_band_top_eV": {"+1": -0.98, "−1": 0.88}}, "rev-vdW-DF2": {"program": "VASP, shifted towards our DFT code", "charge": -1, "energy_eV": -0.8}, "agreement": {"on_the_sign": "they agree", "spread_eV": 0.38, "spread_as_percent_of_the_mean_size": 52}}, "explaining_quantities": {"about": "These are for the first supercell, and the charges that came out stable, except those whose energy is only an estimate. Each functional relaxes from the last one's structure, and stops once it's predicted to gain under 8 meV more (16 in r²SCAN, after its first step), so distances may be a few hundredths of an Å off its own minimum, or still the last one's. One k-point can split bonds that should be equal, by as much as 6% for a soft centre in a narrow gap, and so a splitting of that size doesn't show a real distortion. A guest's move off its site may be false too. Orbitals are Kohn–Sham ones at the supercell's one k-point, which misses the band edges, and count from that functional's own valence-band top with no correction for the cell's charge, so they aren't transition levels. The nearest atoms needn't all be bonded.", "host_band_edges_on_r²SCAN+rVV10's_structure_with_the_mean_potentials_aligned": {"r²SCAN+rVV10": {"valence_band_top_eV": 0.0, "conduction_band_bottom_eV": 2.4}, "HSE06": {"valence_band_top_eV": -0.29, "conduction_band_bottom_eV": 2.46}}, "host_static_permittivity_in_r²SCAN_principal_values": [7.9, 7.9, 7.9], "r²SCAN+rVV10": {"moments_and_shares": "within VASP's atomic spheres", "by_charge": {"+1": {"nearest_atoms_Å": {"Mg": [2.47, 2.64, 2.65], "Te": [3.01]}, "largest_move_of_a_host_atom_Å": 2.06, "the_cell's_moment_μB": 0, "highest_filled_orbital": {"eV": -0.11, "percent_on_the_guest": 1}, "lowest_empty_orbital": {"eV": 2.21, "percent_on_the_guest": 9}}, "-1": {"no_atom_moved_in_this_functional": true, "nearest_atoms_Å": {"Mg": [2.49, 2.49, 2.49], "Cd": [3.04]}, "largest_move_of_a_host_atom_Å": 0.28, "the_cell's_moment_μB": 0, "highest_filled_orbital": {"eV": -0.07, "percent_on_the_guest": 12}, "lowest_empty_orbital": {"eV": 3.21, "percent_on_the_guest": 1}}}}, "HSE06": {"moments_and_shares": "Hirshfeld's and Voronoi's, in our DFT code", "by_charge": {"+1": {"nearest_atoms_Å": {"Mg": [2.48, 2.64, 2.65], "Te": [3.02]}, "largest_move_of_a_host_atom_Å": 2.08, "the_cell's_moment_μB": 0, "highest_filled_orbital": {"eV": -0.12, "percent_on_the_guest": 1}, "lowest_empty_orbital": {"eV": 2.76, "percent_on_the_guest": 7}}, "-1": {"no_atom_moved_in_this_functional": true, "nearest_atoms_Å": {"Mg": [2.49, 2.49, 2.49], "Cd": [3.04]}, "largest_move_of_a_host_atom_Å": 0.28, "the_cell's_moment_μB": 0, "highest_filled_orbital": {"eV": -0.1, "percent_on_the_guest": 6}, "lowest_empty_orbital": {"eV": 3.67, "percent_on_the_guest": 1}}}}, "DD-RSH-CAM": {"moments_and_shares": "Hirshfeld's and Voronoi's, in our DFT code", "by_charge": {"+2": {"nearest_atoms_Å": {"Mg": [2.54, 2.59, 2.62], "Te": [3.21]}, "largest_move_of_a_host_atom_Å": 2.66, "the_cell's_moment_μB": 1, "moment_on_the_guest_μB": 0.0, "highest_filled_orbital": {"eV": -0.04, "percent_on_the_guest": 0}, "lowest_empty_orbital": {"eV": 1.19, "percent_on_the_guest": 1}}, "+1": {"nearest_atoms_Å": {"Mg": [2.47, 2.63, 2.65], "Te": [3.01]}, "largest_move_of_a_host_atom_Å": 2.1, "the_cell's_moment_μB": 0, "highest_filled_orbital": {"eV": -0.11, "percent_on_the_guest": 1}, "lowest_empty_orbital": {"eV": 3.4, "percent_on_the_guest": 7}}, "-1": {"nearest_atoms_Å": {"Mg": [2.48, 2.48, 2.48], "Cd": [3.02]}, "largest_move_of_a_host_atom_Å": 0.29, "the_cell's_moment_μB": 0, "highest_filled_orbital": {"eV": -0.13, "percent_on_the_guest": 4}, "lowest_empty_orbital": {"eV": 4.31, "percent_on_the_guest": 1}}}}}, "structure": {"host": {"relaxed_in": "r²SCAN+rVV10", "relaxed_by": "our DFT code", "cell": {"a": 6.458}, "sites": [["Mg", "3c", 0, 0.5, 0.5], ["Cd", "1a", 0, 0, 0], ["Te", "4e", 0.2529, 0.2529, 0.2529]], "starting_structure": "an ordered model of a disordered alloy, made by putting other elements into a structure from the Materials Project or the Crystallography Open Database and relaxing it with the learned potential PET-OMat"}, "defect_in_r²SCAN+rVV10": {"supercell_vectors_Å": [[6.458, -6.458, 6.458], [6.458, -6.458, -6.458], [6.458, 12.917, 0.0]], "the_16_nearest_atoms_from_the_guest_by_charge_Å": {"+1": [["Mg", 1.08, -1.96, 1.06], ["Mg", 0.72, 1.2, -2.24], ["Mg", -2.3, 1.13, 0.67], ["Te", -2.12, -0.25, -2.12], ["Te", 2.6, -0.31, 2.62], ["Te", -0.76, 2.75, 2.44], ["Te", 2.48, 2.8, -0.7], ["Te", 2.44, -3.51, -0.77], ["Te", -0.73, -3.54, 2.42], ["Cd", -2.27, -2.99, -2.25], ["Mg", 4.14, 1.22, 0.87], ["Mg", 0.87, 1.26, 4.14], ["Te", 2.41, -0.3, -3.83], ["Te", -3.83, -0.42, 2.41], ["Mg", 0.93, 4.4, 0.97], ["Te", -0.65, 2.96, -3.93]], "-1": [["Mg", 1.53, 1.38, 1.39], ["Mg", -1.38, -1.53, 1.39], ["Mg", -1.39, 1.38, -1.54], ["Cd", 1.77, -1.76, -1.74], ["Te", 0.12, 3.35, -0.11], ["Te", -3.35, -0.13, -0.12], ["Te", 0.14, -0.14, 3.36], ["Te", 0.12, -0.13, -3.45], ["Te", 0.14, -3.46, -0.09], ["Te", 3.48, -0.12, -0.09], ["Mg", -4.8, 1.49, 1.54], ["Mg", -1.49, 1.51, 4.81], ["Mg", -1.49, 4.81, 1.55], ["Te", -3.05, 3.05, 3.07], ["Te", -3.01, 3.0, -3.27], ["Te", 3.27, 3.02, 3.0]]}}}, "notes": {"on all the methods": ["Charges from +2 to −1 were calculated, in a supercell of 48 atoms whose images lie 11.2 Å apart. There, at one mean-value k-point, away from Γ, VASP relaxed 113 defect structures with PBEsol, and then, with r²SCAN+rVV10, the best at each charge that the defect held. A relaxation stops, often at its first step in the second functional, once it is predicted to gain under 4 meV more in the first or 8 meV in the second (16 after its first step), and that gain is counted. One that runs out of steps may have up to 50 meV left. The size correction (after Kumagai and Oba) uses a static permittivity of 7.9. Of the structures in PBEsol, 72 began from random places, at charges of +2, +1 and −1, and one of these came to no usable end. An earlier best structure at each such charge was also relaxed further in PBEsol, towards a tolerance of 0.2 meV. Where PBEsol left other forms near the best there, the lowest few were relaxed in r²SCAN+rVV10 too. Last, nine in PBEsol began from the best structure of a nearby charge. That stage found no clearly lower state that is counted. Since the first supercell's size can decide between close structures, three more of them, at charges of +1 and −1, were relaxed in r²SCAN+rVV10 in a larger one too. No clearly lower state came of that.", "Only its likeliest places and some random ones were calculated, so a lower one may have been missed.", "A guest that takes a host atom's site, and leaves that atom between the others, can count as this defect too, but the search often misses such forms. The values aren't compared with those of the two as separate defects, which may cost less.", "At a charge of +1 it has pushed one Te so far that it may have taken that atom's site, and left that atom as the interstitial. The two may then cost less apart.", "Only the nearest neighbours are listed, so longer bonds may be left out.", "Every value leaves out spin–orbit coupling, which in r²SCAN+rVV10 narrows the host's gap by 0.26 eV (11%).", "The host was relaxed with its symmetry kept. On a coarser k-mesh that both codes took, VASP's gap with the supercell's PAW files differs from our DFT code's in HSE06 by −0.081 eV (−3.0%), and in DD-RSH-CAM by −0.085 eV (−2.5%). The conduction-band bottom is set by our DFT code's gap, so depths below it from VASP's cells would change by as much against VASP's own.", "DD-RSH-CAM's share of exact exchange comes from the electronic permittivity in r²SCAN, and wasn't made self-consistent. Fitted to the screening in the random-phase approximation on r²SCAN's bands, its inverse range is 1.11 Å⁻¹.", "The search can still miss a lower structure. In 91 settled defects of a random sample, twelve further random starting structures at each charge that they held lowered the least energy at some Fermi level by over 0.1 eV in 11, in r²SCAN's first supercell. The median of those falls was 0.4 eV (17% of the gap), and the largest 1.9 eV. Counting unstable charges too, 27 of 424 states fell by over 0.1 eV. This record's search had one more round than was tested there, and how often that still misses a structure wasn't measured.", "To scale any error here, 0.1 eV is 3.6% of this crystal's gap in HSE06. The tests and other runs of ours that the methods' notes cite mostly used earlier builds of the programs."], "on r²SCAN+rVV10": ["Aligned by the mean electrostatic potential, HSE06's valence-band top lies 0.29 eV below r²SCAN+rVV10's, and its conduction-band bottom 0.06 eV above r²SCAN+rVV10's, whose gap is 2.40 eV with the supercell's settings. Unless it is said below, a deep level stays put while those edges move, so its depth changes by that edge's shift.", "With r²SCAN+rVV10, VASP also relaxed the states that are stable or nearly so in a larger supercell, of 96 atoms whose images lie 15.8 Å apart, and corrected them likewise. That changed their energies by +0.04 eV at +1, +0.02 eV at 0, +0.02 eV at 0 with the hole trapped and 0.00 eV at −1. The results include those changes, while the structures and the relaxation that follows a capture are the first cell's. Any other charge takes the change of the nearest one that was repeated without a trapped carrier. Counting from the valence-band top, the first cell alone gave (+1/−1) at 0.90 eV.", "The level (+1/−1) takes more than one electron at once, but there the charge 0 lies 0.06 eV higher with its hole self-trapped (and its self-interaction taken out), so near that a negative U isn't shown.", "At a charge of −1, it has 3 Mg at 2.49 Å and 1 Cd at 3.04 Å. At a charge of +1, it has 3 Mg at 2.47 to 2.65 Å and 1 Te at 3.01 Å, and one Te atom has moved 2.1 Å away from it, and two Te have formed a bond of 2.77 Å.", "These energies put the crystal 1 meV per atom above its competing phases of other formulas, which is within the functional's error, so it is taken as level with them, which narrows the chemical potentials' range or fixes them. From its element at 0 K, whatever else that would form, it costs 2.36 eV less.", "The following capture's numbers are only for information, and aren't settled, since one of its two states is never stable. At a charge of 0 the defect can capture an electron from the conduction-band bottom, which frees 1.94 eV. Of that relaxation, 0.10 eV is the correction for the cell's size, mostly for the ions' polarisation beyond it. The motion and its forces are only those within the cell. By the forces that set off that motion, the phonons' mean energy is 15 meV, and so the Huang–Rhys factor is 77. That makes the band 0.31 eV wide at half its height in the cold, and 0.59 eV at 300 K. The two states' parabolas cross 0.13 eV up, which is the classical barrier to capture without light. Any error in HSE06's gap passes into these energies. This capture is at the level (0/−1), 0.81 eV above the valence-band top and 1.94 eV below the conduction-band bottom. That isn't among the levels above, since the state at a charge of 0 misses being stable by 0.06 eV where it comes nearest. In that state the hole traps itself. 70% of its orbital is on one Te, with 12% on one Cl nearby. The Te's 3 bonds to Mg, of 2.73 to 2.86 Å, lengthen by between 0.00 and 1.29 Å, and its bond to Cd, of 2.79 Å, lengthens by 0.04 Å. The Te moves 0.78 Å relative to those neighbours.", "At a charge of −1 at least one starting structure didn't settle, or moved atoms too far out for this cell, and is left out. The search stops at a charge of +2, though the defect may have more electrons to lose. So a level may be missing, and the formation energy too high where the Fermi level is low. Runs beyond it were made, but some didn't settle or moved atoms too far out for this cell.", "With the Fermi level at the valence-band top, the formation energy is 2.04 eV at a charge of 0. By these runs that charge is never stable.", "Cl₂ is taken as no richer than at 1000 K and 1 bar, and all else is at 0 K.", "HSE06 often makes so wide a gap too narrow, by a few tenths of an eV or, in the widest, by over 2 eV, so levels may lie further from one edge or both than is given, and one just inside the true gap may be missed. The edges' error also passes into the formation energies of charged states, and of those with a shallow or localised carrier.", "The chemical potentials rest on energies at 0 K in r²SCAN+rVV10, by our DFT code, of the elements, the host and any competing phases, each relaxed within its symmetry and searched for lower magnetic states in small cells. Those phases were picked from lists of known and predicted crystals by earlier calculations and learned potentials' estimates, so one may have been missed. Unmeasured cells that seem to be only the host with a little of the guest weren't counted."], "on HSE06": ["Our DFT code then relaxed the perfect cell and five of the defect's structures in HSE06, on the same lattice but without dispersion forces. The perfect cell's atoms hardly moved. The valence-band top and the gap of 2.75 eV are HSE06's by our DFT code for the crystal's own cell, whose atoms were relaxed likewise, but on a k-mesh and with its symmetry kept. That hardly changed the gap.", "At each structure's end our DFT code searched for a lower electronic state, with the net spin free. The atoms were held in that search, so it can miss a state that is lower only once they have moved. For the states that count it found none more than 0.03 eV lower.", "With r²SCAN+rVV10, VASP also relaxed the states that are stable or nearly so in a larger supercell, of 96 atoms whose images lie 15.8 Å apart, and corrected them likewise. That changed their energies by +0.04 eV at +1, +0.02 eV at 0 and 0.00 eV at −1. HSE06 wasn't run in that cell, and its energies at those charges are given the same changes. Any other charge takes the change of the nearest one that was repeated without a trapped carrier. Where its own hole is spread and not trapped, that state takes the change of the one without it.", "As the Fermi level rises through the gap, the defect's charge goes from +1 to −1. (+1/−1) lies 0.93 eV above the valence-band top and 1.83 eV below the conduction-band bottom. It takes more than one electron at once (negative U), and there the charge 0 lies 0.43 eV higher.", "Counting from the valence-band top, the study from r²SCAN+rVV10's energies, in the same gap, has (+1/−1) at 0.88 eV.", "At a charge of −1, it has 3 Mg at 2.49 Å and 1 Cd at 3.04 Å. At a charge of +1, it has 3 Mg at 2.48 to 2.65 Å and 1 Te at 3.02 Å, and one Te atom has moved 2.1 Å away from it, and two Te have formed a bond of 2.76 Å.", "The defect's own relaxation in HSE06 gained 0.01 eV at +2, 0.01 eV at +1, 0.00 eV at 0 and 0.00 eV at −1.", "The following capture's numbers are only for information, and aren't settled, since one of its two states isn't counted as stable. At a charge of 0 the defect can capture an electron from the conduction-band bottom, which frees 2.26 eV. Of that relaxation, 0.08 eV is the correction for the cell's size, mostly for the ions' polarisation beyond it. The motion and its forces are only those within the cell. By the forces that set off that motion, the phonons' mean energy is 15 meV, and so the Huang–Rhys factor is 76. That makes the band 0.31 eV wide at half its height in the cold, and 0.58 eV at 300 K. The two states' parabolas cross 0.26 eV up, which is the classical barrier to capture without light. Any error in HSE06's gap passes into these energies. This capture is at the level (0/−1), 0.49 eV above the valence-band top and 2.26 eV below the conduction-band bottom. That isn't among the levels above, since the state at a charge of 0 misses being stable by 0.43 eV where it comes nearest. In that state, with one unpaired electron and 69% of the atoms' spin on one Te, it has 2 Mg at 2.38 to 2.53 Å, and one Te atom has moved 0.9 Å away from it.", "At a charge of −1 at least one starting structure didn't settle, or moved atoms too far out for this cell, and is left out. The search stops at a charge of +2, though the defect may have more electrons to lose. So a level may be missing where the Fermi level is low. Runs beyond it were made, but some didn't settle or moved atoms too far out for this cell.", "HSE06 often makes so wide a gap too narrow, by a few tenths of an eV or, in the widest, by over 2 eV, so levels may lie further from one edge or both than is given, and one just inside the true gap may be missed."], "on DD-RSH-CAM": ["Our DFT code then relaxed the perfect cell and five of the defect's structures in DD-RSH-CAM, on the same lattice but without dispersion forces. The perfect cell's atoms moved by up to 0.01 Å, which gained 0.00 eV, and the defect's structures were given the same moves beforehand. The valence-band top and the gap of 3.36 eV are DD-RSH-CAM's by our DFT code for the crystal's own cell, whose atoms were relaxed likewise, but on a k-mesh and with its symmetry kept. That narrowed the gap by 0.01 eV. DD-RSH-CAM's share of exact exchange falls from 100% at short range to 18% at long range, which is the inverse of the crystal's electronic permittivity, and is half way between at 0.4 Å.", "At each structure's end our DFT code searched for a lower electronic state, with the net spin free. The atoms were held in that search, so it can miss a state that is lower only once they have moved. For the states that count it found none more than 0.03 eV lower.", "With r²SCAN+rVV10, VASP also relaxed the states that are stable or nearly so in a larger supercell, of 96 atoms whose images lie 15.8 Å apart, and corrected them likewise. That changed their energies by +0.04 eV at +1, +0.02 eV at 0 and 0.00 eV at −1. DD-RSH-CAM wasn't run in that cell, and its energies at those charges are given the same changes. Any other charge takes the change of the nearest one that was repeated without a trapped carrier. Where its own hole is spread and not trapped, that state takes the change of the one without it.", "As the Fermi level rises through the gap, the defect's charge goes from +2 to +1, then −1. (+2/+1) lies 0.10 eV above the valence-band top and 3.25 eV below the conduction-band bottom. (+1/−1) lies 1.18 eV above the valence-band top and 2.17 eV below the conduction-band bottom. It takes more than one electron at once (negative U), and there the charge 0 lies 0.43 eV higher.", "Counting from the valence-band top, the study from r²SCAN+rVV10's energies, in HSE06's gap of 2.8 eV, has (+1/−1) at 0.88 eV. That puts (+1/−1) 1.88 eV below HSE06's conduction-band bottom.", "At a charge of −1, it has 3 Mg at 2.48 Å and 1 Cd at 3.02 Å. At a charge of +1, it has 3 Mg at 2.47 to 2.65 Å and 1 Te at 3.01 Å, and one Te atom has moved 2.1 Å away from it, and two Te have formed a bond of 2.73 Å. At a charge of +2, with one unpaired electron and 56% of the atoms' spin on one Te, it has 3 Mg at 2.54 to 2.62 Å, and one Te atom has moved 2.7 Å away from it, and two Te have formed a bond of 2.68 Å.", "The defect's own relaxation in DD-RSH-CAM gained 0.01 eV at +2, 0.01 eV at +1, 0.01 eV at 0 and 0.01 eV at −1.", "The following capture's numbers are only for information, and aren't settled, since one of its two states isn't counted as stable. At a charge of 0 the defect can capture an electron from the conduction-band bottom, which frees 2.61 eV. The atoms then move, by 11.4 amu^½ Å in mass-weighted distance, and give 1.21 eV to phonons, so the emission peaks at 1.40 eV. Of that relaxation, 0.08 eV is the correction for the cell's size, mostly for the ions' polarisation beyond it. The motion and its forces are only those within the cell. By the forces that set off that motion, the phonons' mean energy is 16 meV, and so the Huang–Rhys factor is 78. That makes the band 0.32 eV wide at half its height in the cold, and 0.60 eV at 300 K. The two states' parabolas cross 0.41 eV up, which is the classical barrier to capture without light. Any error in DD-RSH-CAM's gap passes into these energies. This capture is at the level (0/−1), 0.75 eV above the valence-band top and 2.61 eV below the conduction-band bottom. That isn't among the levels above, since the state at a charge of 0 misses being stable by 0.43 eV where it comes nearest. In that state, with one unpaired electron and 71% of the atoms' spin on one Te, it has 2 Mg at 2.37 to 2.52 Å, and one Te atom has moved 0.9 Å away from it.", "At a charge of −1 at least one starting structure didn't settle, or moved atoms too far out for this cell, and is left out. That near the valence-band top, and at so high a charge, (+2/+1) may not lie in the gap at all, given the error of the correction for the cell's size. The search stops at a charge of +2, though the defect may have more electrons to lose. So a level may be missing where the Fermi level is low. Runs beyond it were made, but some didn't settle or moved atoms too far out for this cell.", "The search can miss holes that are trapped on separate anions, and the hybrid was given a further start for them only where its notes say so, on one choice of atoms. So a state with several holes may lie lower than any here, by some tenths of an eV or more, which would move or add levels on the valence band's side.", "At a charge of +2 it has in effect taken one Te's site in the first supercell, so the atom without a site is the host's."]}, "run_times": ["HSE06 single point, with a search for lower states, in our DFT code, 2 runs (48 to 49 atoms): 133 to 387 s each on 8 vCPUs (Intel Xeon).", "HSE06 relaxation, with a search for lower states, in our DFT code, 6 runs (48 to 49 atoms): 166 to 698 s each on 8 vCPUs (AMD EPYC, Intel Xeon).", "HSE06 band edges of the host in our DFT code, 2 runs (8 atoms): 9 to 14 s each on 16 vCPUs (AMD EPYC).", "HSE06 relaxation of the host's own cell in our DFT code (8 atoms): 12 s on 8 vCPUs (Intel Xeon).", "DD-RSH-CAM single point, with a search for lower states, in our DFT code, 2 runs (48 to 49 atoms): 467 to 474 s each on 8 vCPUs (AMD EPYC, Intel Xeon).", "DD-RSH-CAM relaxation, with a search for lower states, in our DFT code, 6 runs (48 to 49 atoms): 357 to 1,585 s each on 8 vCPUs (AMD EPYC, Intel Xeon).", "DD-RSH-CAM band edges of the host in our DFT code, 2 runs (8 atoms): 14 to 17 s each on 16 vCPUs (AMD EPYC).", "DD-RSH-CAM relaxation of the host's own cell in our DFT code (8 atoms): 51 s on 8 vCPUs (Intel Xeon).", "HSE06 single point of a reference in our DFT code (2 atoms): 5 s on 8 vCPUs (AMD EPYC).", "r²SCAN+rVV10 single point, with a search for lower states, in our DFT code, 3 runs (48 to 49 atoms): 109 to 289 s each on 8 vCPUs (Intel Xeon).", "r²SCAN+rVV10 single point of a reference in our DFT code (2 atoms): 3 s on 8 vCPUs (AMD EPYC).", "G₀W₀ of the host in our DFT code (8 atoms): 9 s on 16 vCPUs (AMD EPYC).", "G₀W₀ of a doped supercell in our DFT code, 2 runs (49 atoms): 102 to 210 s each on 16 vCPUs (Intel Xeon)."]}